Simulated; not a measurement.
{"formula": "Y3Al2Si4", "space_group": "C2/m", "property": "electric field gradients and quadrupole couplings", "method": {"name": "r²SCAN", "program": "dft", "known_error": "In our tests on 74 crystals, 83 quadrupole couplings of various elements lay typically 10% from the measured ones, and within 25% four times in five, though small ones can be far off."}, "notes": ["The gradients are for atoms at rest. Vzz is the tensor's principal value of largest size. A coupling is the size of eQVzz/h, for the isotope's tabulated quadrupole moment Q (Stone, IAEA, INDC(NDS)-0833, 2021). A site's number counts its element's sites in the structure's order."], "caution": "Some of these results are doubtful; see the notes after them.", "structure": {"cell": {"a": 10.712, "b": 4.159, "c": 8.17, "beta": 102.56}, "sites": [["Y", "2a", 0, 0, 0], ["Y", "4i", 0.3358, 0, 0.3291], ["Al", "4i", 0.387, 0, 0.7229], ["Si", "4i", 0.0597, 0, 0.3925], ["Si", "4i", 0.279, 0, 0.9506]], "relaxed_in": "r²SCAN", "starting_structure": "a calculated one from the Alexandria database"}, "values": {"sites": {"Y1": {"Vzz_1e21_V_per_m2": -1.07, "asymmetry": 0.1}, "Y2": {"Vzz_1e21_V_per_m2": 0.97, "asymmetry": 0.37}, "Al": {"Vzz_1e21_V_per_m2": 0.22, "asymmetry": 0.96, "Vzz_axis": "at 86° to its shortest bond (to Si)", "isotope": "27Al", "quadrupole_coupling_size_MHz": 0.766, "highest_NQR_line_MHz": 0.204}, "Si1": {"Vzz_1e21_V_per_m2": 1.36, "asymmetry": 0.21}, "Si2": {"Vzz_1e21_V_per_m2": 1.95, "asymmetry": 0.23}}}, "ground_state": {"method": "r²SCAN", "program": "dft", "energy_above_hull_meV_per_atom": 57, "magnetic_order": "none"}, "notes_on_the_results": {"notes": ["By Löwdin's projections, Al's p orbital along the axis of Vzz holds 0.88 electrons, and the two across it 0.74 each on average. These counts move charge from anions to cations, so they compare only between sites with like neighbours, and to about 0.03 electron. In our tests an imbalance of under 0.2 electron followed the gradient poorly.", "At Y1, Y2, Si1 and Si2, a coarser mesh of k-points may change the gradient by up to a quarter, or by 0.04 × 10²¹ V/m² where it is small.", "Where the asymmetry is near 1, Vzz's sign and axis say little."]}, "run_times": {"this_property": ["r²SCAN single point with electric field gradients, 2 runs (9 atoms): 10 s (1,176 k-points) and 20 s (2,400 k-points) on 16 vCPUs (AMD EPYC).", "r²SCAN single point (9 atoms, 480 k-points): 8 s on 16 vCPUs (AMD EPYC).", "Together these used 10 vCPU-minutes."]}}